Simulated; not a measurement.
{"formula": "KBa2USe5", "space_group": "Immm", "property": "altermagnetism and spin splitting", "method": {"name": "r²SCAN+rVV10", "program": "dft", "known_error": "Its classing of a given order agreed with a second analysis for all 137 antiferromagnets in our tests, so it is as sure as the calculated order and structure."}, "notes": ["These values belong to the calculated collinear order, which may well not be the real one, and another order would have others.", "The values leave out spin–orbit coupling.", "The remaining notes are on the crystal's structure and ground state.", "A partly filled 5f shell has several states in r²SCAN, and a calculation can end in one that is up to 0.1 eV per atom above the lowest, with another gap and another ranking of the magnetic orders.", "The moments on uranium are the spins alone, without the orbital moment, which opposes the spin and is usually as large or larger. The real moments on uranium, and their order, may be quite different, or they may vanish.", "r²SCAN puts the filled 5f levels of uranium too high and the empty ones too low, so the real gap may be much wider than r²SCAN's.", "With spin–orbit coupling a gap in r²SCAN+rVV10 is usually too narrow, so it needn't be nearer the real one than the gap without.", "r²SCAN+rVV10 can choose the wrong magnetic order, or give one to a crystal that really has none."], "structure": {"cell": {"a": 5.326, "b": 7.774, "c": 15.433}, "sites": [["K", "2a", 0, 0, 0], ["Ba", "4j", 0.5, 0, 0.2903], ["U", "2c", 0.5, 0.5, 0], ["Se", "2d", 0.5, 0, 0.5], ["Se", "8l", 0, 0.2394, 0.3697]], "relaxed_in": "r²SCAN+rVV10", "starting_structure": "a calculated one from the Alexandria database"}, "values": {"is_altermagnet": false, "largest_spin_moment_within_a_sphere_μB": 1.28}, "ground_state": {"method": "r²SCAN+rVV10", "program": "dft", "energy_above_hull_meV_per_atom": 61, "magnetic_order": "antiferromagnetic"}, "notes_on_the_results": {"notes": ["In the calculated order, spins are opposed in all of the U–U pairs at 5.33 Å. The real crystal's pattern can be another.", "It isn't an altermagnet, since a translation takes one spin's atoms to the other's, which makes the two spins' bands the same at every k-point. None of the orders that were searched is one."]}}